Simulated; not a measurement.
{"reaction": "[Zn(H₂O)₆]²⁺ + C₃H₄N₂ ⇌ [Zn(C₃H₄N₂)(H₂O)₅]²⁺ + H₂O", "what": "Binding of C₃H₄N₂, to give Zn(II) with 1 × pyrazole, at a net charge of +2", "ligand": {"name": "pyrazole", "as_a_neutral_molecule": "C₃H₄N₂", "SMILES_without_its_movable_protons,_and_with_its_donors_numbered": "c1cc[n-:1][n:2]1"}, "about": "An equilibrium in water at 25 °C and infinite dilution, of the sort that decides what wet etches, cleans and polishes dissolve and keep in solution. A complex here has one central atom, and is given in its lowest form found, with whatever number of bound waters that has. Ions and ligands are crossed to fill series, so many of these species would really precipitate, polymerise or react further, or form too slowly to be seen, and none of that is considered.", "series": ["Binding of C₃H₄N₂, to give M(II) with 1 × pyrazole, at a net charge of +2", "Binding of L, with a charge of 0, to give Zn(II) with 1 × L, at a net charge of +2", "Binding of C₃H₄N₂, to give Zn(II) with n × pyrazole, at a net charge of +2"], "method": {"solvent": "There are two models of the water, both inside a continuum. The fuller one gives each solute 12 explicit outer waters, beyond any that are bound to its centre. The other has no outer waters. The continuum has no hydrogen bonds, and hydrates small or highly charged ions too weakly, so without outer waters a reaction that neutralises charge is often too favourable by many powers of ten.", "structures": "The learned potential OrbMol-v2, with a cheap continuum and corrections from DFT, searched the number of bound waters, the donors, the protons' places, the shape and the conformation. The lowest forms were then relaxed in B3LYP-D4 by PySCF, in C-PCM water with SMD's radii, with def2-SVP on H to F, def2-TZVP on heavier atoms (less the main groups' f functions), and diffuse functions on N, chalcogens and halogens. They were ranked by their free energy in ωB97M-V, the main method, less 8 kJ/mol for each bound water, which is our estimate of its gain from outer waters. The lowest was given outer waters, as were any close second and any likely form with one or two more bound waters, which may last only among outer ones. The lowest of those was then taken, by that method and the potential's vibrations, or by DFT's own where those were in doubt. It's used in every method. The model with no outer waters uses the form from which that cluster was begun, which needn't be its own lowest. Except under its clusters, a species is described below as it is with no outer waters.", "outer_waters": "The learned potential searched about 250 arrangements of the outer waters on that form, and B3LYP-D4 relaxed the whole of the likeliest cluster in which the solute keeps its protons and ligands. Its vibrations are from one-sided differences of DFT's forces, less the potential's estimate of their anharmonic error. A solute X has the chemical potential of X(H₂O)₁₂, less that of (H₂O)₁₂ at a twelfth of the liquid's concentration. One minimum so stands for the liquid's many arrangements. Bound waters may come off as it relaxes, which leaves more than 12 outer ones, and those further ones are subtracted at water's own chemical potential. The solute's conformation isn't searched again among the waters, so it may keep an inner hydrogen bond that they would really open. A free ligand, or an ion with only water's ligands, usually has the mean of two or three independent searches. Any CCSD(T) value with outer waters is ωB97M-V's, plus what CCSD(T) changes in the reaction without them, in which each proton is for this counted as H₃O⁺ less H₂O. There is none if a species has another form among the waters.", "free_energies": "All methods share the terms for nuclear motion: a rigid rotor with B3LYP-D4's unscaled harmonic vibrations, from differences of its forces, with Grimme's free-rotor entropy for modes under about 100 cm⁻¹. Small imaginary wavenumbers, which waters' nearly free turns often give, count as real. The terms include the spin's multiplicity and the symmetry number, which for a complex and its clusters is that of its donors on the nearest ideal polyhedron, halved if it's chiral and its ligand isn't. A linear complex has the whole molecule's, if that is larger. Other forms, conformers and orbital degeneracy aren't counted. Solutes are at 1 mol/L, and water is the pure liquid.", "energies": "Final energies are single points by PySCF, in the def2-TZVPD basis with density fitting, in SMD's continuum of water at 25 °C, with SMD18's radii for Br and I and at least 2 Å for each metal. Elements past Kr have def2's scalar-relativistic core potentials, and there is no other relativity, no spin–orbit coupling and no counterpoise correction. The second continuum is C-PCM, with 1.2 times the van der Waals radii (1.32 Å for H, and at least 2.4 Å for metals) and no surface tensions. The values in a vacuum are on the same structures. There most ions with two or more negative charges don't bind their last electrons, which only the basis holds in. CCSD(T) is a composite estimate of its basis limit in a vacuum, with ωB97M-V's solvation energy added: Hartree–Fock in quadruple zeta, MP2's correlation extrapolated from triple and quadruple zeta (both by PySCF), and Psi4's DLPNO-CCSD(T) less its local MP2 in triple zeta, with its normal cut-offs, but for a tight one on pairs and looser ones on triples. The bases are jun-cc-pV(n+d)Z for H, B to F and Al to Cl, cc-pwCVnZ for the d block, and aug-cc-pwCVnZ less its highest diffuse shell for the heavier p block, with core potentials from Cu on. The d block's outer cores and the heavier p block's d shells are correlated, and other cores are frozen. On 14 small reactions of ours, the local approximation was 0.014 eV (0.6% of their mean size) from canonical CCSD(T) on average, and at most 0.04 eV (3%), and bound every complex a little too weakly.", "water": "With outer waters, a water molecule's chemical potential is the step from (H₂O)₁₂ to (H₂O)₁₃, by the means of about 16 searches of each. Without them, it's that of one molecule in the continuum, at 55.34 mol/L.", "properties": "Charges, spins and Wiberg's bond orders are of ωB97M-V's orbitals in SMD, in intrinsic atomic orbitals that are built on the free atoms' Hartree–Fock orbitals. The frontier levels are that calculation's too, where the lowest empty one is often a diffuse state, and the dipole is about the centre of mass.", "tests": "Of 464 species that were searched again with twice the starts, 13 came out over 14 kJ/mol lower with outer waters, which is 2.5 powers of ten in a constant, and 13 as much higher. The largest fall was 25 kJ/mol. Of 925 searches of outer waters on ions that had several, 1 ended over 25 kJ/mol above their middle one, or the lower of two. Such a stray is left out, but wouldn't be noticed in a complex with a ligand, which nearly always has only one. In 189 reactions with no outer waters, ωB97M-V/def2-QZVPPD was 2.9 kJ/mol from the main method on average (4.2% of their free energies' mean size). In 189 reactions with no outer waters, ωB97M-V by Psi4 was 0.9 kJ/mol from the main method on average (1.3% of their free energies' mean size).", "runs": "The runs below include those on rival forms, whose warnings needn't apply to the forms that are used."}, "results": [{"model": "with 12 outer waters", "equation": "[Zn(H₂O)₆]²⁺ + C₃H₄N₂ ⇌ [Zn(C₃H₄N₂)(H₂O)₅]²⁺ + H₂O", "known_error": "Against 553 binding constants that were measured, or follow from measured constants, ωB97M-V's values with 12 outer waters were 2.5 powers of ten off on average (50% of their mean size), with a mean error of +1.8. The other methods' average misses were: PBE0-D3(BJ) 3.3, r²SCAN-D4 2.9, CCSD(T) 2.5 (on 131). Between like-charged cases that differ only in the ion or the ligand, the 2741 changes were off by 67% of their measured mean size, and 92% of the 1754 of a power of ten or more had the right sign. Within one oxidation state, the 2708 changes were off by 67% of their measured mean size, and 92% of the 1736 of a power of ten or more had the right sign. The check of ωB97M-V, whose marks were 2 powers of ten, 50% and 85%, was missed. For the 270 with a ligand that we class, like this one, as binding by one donor, the mean error was +0.3, with a standard deviation of 1.9. For the 78 with this case's charges, the mean error was +2.4, with a standard deviation of 1.8. For the 45 with this ion, the mean error was +2.7, with a standard deviation of 2.1. Too few have this ligand to give an error for those.", "scatter": "Independent searches of one solute's outer waters scatter by about 6 kJ/mol, which here is a standard deviation of about 1.3 in the value.", "log₁₀ K of binding": {"ωB97M-V": 3.7, "PBE0-D3(BJ)": 3.0, "r²SCAN-D4": 3.3, "CCSD(T)": 3.7}, "agreement": "The 4 methods agree in sign, and span 0.7, or 19% of ωB97M-V's value. They share the structures and the model of the water, whose errors aren't in that spread."}, {"model": "with no outer waters", "equation": "[Zn(H₂O)₆]²⁺ + C₃H₄N₂ ⇌ [Zn(C₃H₄N₂)(H₂O)₅]²⁺ + H₂O", "known_error": "Against 553 binding constants that were measured, or follow from measured constants, ωB97M-V's values with no outer waters were 9.3 powers of ten off on average (185% of their mean size), with a mean error of +9.3. The other methods' average misses were: PBE0-D3(BJ) 10.0, r²SCAN-D4 10.1, LC-ωPBE-D3(BJ) 10.4, CCSD(T) 9.1 (on 188). Between like-charged cases that differ only in the ion or the ligand, the 2741 changes were off by 121% of their measured mean size, and 93% of the 1754 of a power of ten or more had the right sign. Within one oxidation state, the 2708 changes were off by 120% of their measured mean size, and 93% of the 1736 of a power of ten or more had the right sign. The check of ωB97M-V, whose marks were 2 powers of ten, 50% and 85%, was missed. For the 270 with a ligand that we class, like this one, as binding by one donor, the mean error was +6.9, with a standard deviation of 5.1. For the 78 with this case's charges, the mean error was +4.3, with a standard deviation of 3.5. For the 45 with this ion, the mean error was +8.0, with a standard deviation of 5.3. Too few have this ligand to give an error for those.", "log₁₀ K of binding": {"ωB97M-V": 1.8, "PBE0-D3(BJ)": 2.3, "r²SCAN-D4": 1.6, "LC-ωPBE-D3(BJ)": 2.8, "CCSD(T)": 1.8}, "agreement": "The 5 methods agree in sign, and span 1.2, or 67% of ωB97M-V's value. They share the structures and the model of the water, whose errors aren't in that spread.", "in_another_continuum": {"ωB97M-V in C-PCM": 2.8}}], "free_energy's_parts_kJ_per_mol": {"ωB97M-V energy in a vacuum": -94.7, "ωB97M-V SMD solvation": 66.1, "B3LYP-D4 nuclear motion, with spin and symmetry": 18.5, "total with no outer waters": -10.0, "ωB97M-V change to the model with outer waters": -10.9, "total with 12 outer waters": -20.9}, "species": [{"species": "[Zn(H₂O)₆]²⁺", "spin": "singlet", "coordination_number": 6, "shape": "octahedral", "bonds_to_the_centre": [{"donor": "H₂O", "B3LYP-D4_lengths_Å": [2.12, 2.12, 2.121, 2.125, 2.128, 2.128], "ωB97M-V_bond_orders": [0.11, 0.11, 0.11, 0.11, 0.11, 0.11]}], "ωB97M-V_charges_e": {"Zn": 1.58, "H₂O, on average": 0.07}, "most_positive_proton": {"on": "O", "ωB97M-V_charge_e": 0.436, "B3LYP-D4_bond_length_Å": 0.971}, "ωB97M-V_levels_eV": {"highest filled": -12.048, "lowest empty": 0.319}, "ωB97M-V_dipole_D": 6.14, "ωB97M-V_SMD_solvation_energy_kJ_per_mol": -912.2, "CCSD_T1_diagnostic": 0.0096, "B3LYP-D4_zero_point_energy_kJ_per_mol": 382.4, "B3LYP-D4_symmetric_stretch_of_the_bonds_to_the_centre_cm⁻¹": 347, "symmetry_number": 24, "searched": {"relaxations by the learned potential": 264, "constitutions ranked by DFT": 9, "forms that DFT began to relax": 6}, "other_forms": [{"form": "[Zn(H₂O)₅]²⁺", "spin": "singlet", "shape": "trigonal bipyramidal", "donors": {"H₂O": 5}, "free_energy_above_it_with_no_outer_waters_kJ_per_mol": {"ωB97M-V": 15.4, "PBE0-D3(BJ)": 12.4, "r²SCAN-D4": 18.5, "LC-ωPBE-D3(BJ)": 10.0}}], "its_clusters_with_outer_waters": [{"hydrogen_bonds_given_to_the_outer_waters": 12, "hydrogen_bonds_taken_from_them": 5, "ωB97M-V_charge_on_them_e": 0.56, "B3LYP-D4_bonds_to_the_centre_Å": {"H₂O": [2.102, 2.126, 2.15, 2.161, 2.169, 2.171]}, "ωB97M-V_chemical_potential_less_that_with_no_outer_waters_kJ_per_mol": -14.2}, {"hydrogen_bonds_given_to_the_outer_waters": 12, "hydrogen_bonds_taken_from_them": 5, "ωB97M-V_charge_on_them_e": 0.54, "B3LYP-D4_bonds_to_the_centre_Å": {"H₂O": [2.125, 2.137, 2.139, 2.141, 2.162, 2.184]}, "ωB97M-V_chemical_potential_less_that_with_no_outer_waters_kJ_per_mol": -15.3}, {"hydrogen_bonds_given_to_the_outer_waters": 11, "hydrogen_bonds_taken_from_them": 4, "ωB97M-V_charge_on_them_e": 0.56, "B3LYP-D4_bonds_to_the_centre_Å": {"H₂O": [2.119, 2.123, 2.126, 2.138, 2.162, 2.198]}, "ωB97M-V_chemical_potential_less_that_with_no_outer_waters_kJ_per_mol": -17.9}]}, {"species": "C₃H₄N₂", "spin": "singlet", "the_ligands'_movable_protons_are_on": {"ring N": 1}, "most_positive_proton": {"on": "N", "ωB97M-V_charge_e": 0.366, "B3LYP-D4_bond_length_Å": 1.018}, "ωB97M-V_most_negative_donor's_charge_e": -0.34, "ωB97M-V_levels_eV": {"highest filled": -9.419, "lowest empty": 1.356}, "ωB97M-V_dipole_D": 3.29, "ωB97M-V_SMD_solvation_energy_kJ_per_mol": -28.4, "CCSD_T1_diagnostic": 0.012, "B3LYP-D4_zero_point_energy_kJ_per_mol": 186.8, "symmetry_number": 1, "searched": {"relaxations by the learned potential": 132, "constitutions ranked by DFT": 1, "forms that DFT began to relax": 1}, "its_clusters_with_outer_waters": [{"hydrogen_bonds_given_to_the_outer_waters": 1, "hydrogen_bonds_taken_from_them": 2, "ωB97M-V_charge_on_them_e": -0.06, "ωB97M-V_chemical_potential_less_that_with_no_outer_waters_kJ_per_mol": 16.0}, {"hydrogen_bonds_given_to_the_outer_waters": 1, "hydrogen_bonds_taken_from_them": 2, "ωB97M-V_charge_on_them_e": -0.07, "ωB97M-V_chemical_potential_less_that_with_no_outer_waters_kJ_per_mol": 16.1}, {"hydrogen_bonds_given_to_the_outer_waters": 1, "hydrogen_bonds_taken_from_them": 2, "ωB97M-V_charge_on_them_e": -0.06, "ωB97M-V_chemical_potential_less_that_with_no_outer_waters_kJ_per_mol": 13.5}]}, {"species": "[Zn(C₃H₄N₂)(H₂O)₅]²⁺", "spin": "singlet", "coordination_number": 6, "shape": "octahedral", "opposite_each_other": ["H₂O and H₂O", "H₂O and H₂O", "H₂O and ring N of C₃H₄N₂"], "bonds_to_the_centre": [{"donor": "ring N of C₃H₄N₂", "B3LYP-D4_lengths_Å": [2.067], "ωB97M-V_bond_orders": [0.17]}, {"donor": "H₂O", "B3LYP-D4_lengths_Å": [2.135, 2.14, 2.149, 2.153, 2.177], "ωB97M-V_bond_orders": [0.1, 0.11, 0.1, 0.1, 0.1]}], "ωB97M-V_charges_e": {"Zn": 1.56, "C₃H₄N₂": 0.09, "H₂O, on average": 0.07}, "the_ligands'_movable_protons_are_on": {"ring N": 1}, "most_positive_proton": {"on": "O", "ωB97M-V_charge_e": 0.435, "B3LYP-D4_bond_length_Å": 0.971}, "ωB97M-V_levels_eV": {"highest filled": -9.912, "lowest empty": 0.317}, "ωB97M-V_dipole_D": 11.44, "ωB97M-V_SMD_solvation_energy_kJ_per_mol": -843.6, "CCSD_T1_diagnostic": 0.0113, "B3LYP-D4_zero_point_energy_kJ_per_mol": 510.8, "symmetry_number": 4, "searched": {"relaxations by the learned potential": 528, "constitutions ranked by DFT": 20, "forms that DFT began to relax": 9}, "other_forms": [{"form": "[Zn(C₃H₄N₂)(H₂O)₄]²⁺", "spin": "singlet", "shape": "trigonal bipyramidal", "donors": {"ring N of C₃H₄N₂": 1, "H₂O": 4}, "the_ligands'_movable_protons_are_on": {"ring N": 1}, "free_energy_above_it_with_no_outer_waters_kJ_per_mol": {"ωB97M-V": 10.9, "PBE0-D3(BJ)": 7.4, "r²SCAN-D4": 13.2, "LC-ωPBE-D3(BJ)": 4.9}}], "B3LYP-D4_harmonic_wavenumbers_cm⁻¹": "32i 35 47 55 70 89 94 100 103 121 125 130 139 144 158 187 198 199 227 271 291 292 329 379 392 392 397 407 529 545 548 552 558 609 646 698 782 894 923 937 958 1051 1068 1140 1203 1288 1398 1443 1519 1565 1572 1574 1577 1582 1582 3262 3270 3281 3559 3748 3750 3750 3750 3752 3824 3826 3827 3828 3828", "B3LYP-D4_atoms_Å": "Zn 0.000 0.000 0.000; C 1.830 1.649 3.397; C 0.944 2.704 3.203; C 0.199 2.345 2.065; N 0.605 1.156 1.602; N 1.591 0.751 2.421; H 2.600 1.473 4.146; H 0.852 3.606 3.802; H -0.602 2.882 1.562; O -1.471 1.393 -0.671; O 1.485 -1.484 0.575; O -0.524 -1.261 -1.648; O 1.420 0.917 -1.328; O -1.505 -1.008 1.163; H 2.046 -0.146 2.245; H -2.387 1.076 -0.612; H -1.360 1.689 -1.590; H 2.168 -1.666 -0.092; H 1.132 -2.352 0.828; H -1.458 -1.217 -1.911; H -0.338 -2.204 -1.512; H 1.723 0.361 -2.064; H 2.227 1.247 -0.902; H -1.702 -1.920 0.895; H -1.327 -1.051 2.117", "its_clusters_with_outer_waters": [{"hydrogen_bonds_given_to_the_outer_waters": 9, "hydrogen_bonds_taken_from_them": 2, "ωB97M-V_charge_on_them_e": 0.53, "B3LYP-D4_bonds_to_the_centre_Å": {"ring N of C₃H₄N₂": [2.077], "H₂O": [2.065, 2.132, 2.16, 2.205, 2.255]}, "ωB97M-V_chemical_potential_less_that_with_no_outer_waters_kJ_per_mol": -20.6}], "the_first_cluster's_B3LYP-D4_atoms_Å": "Zn 0.000 0.000 0.000; C 2.526 1.033 3.188; C 1.568 2.003 3.470; C 0.548 1.787 2.524; N 0.867 0.761 1.727; N 2.064 0.318 2.145; H 3.485 0.804 3.647; H 1.603 2.757 4.252; H -0.388 2.321 2.379; O -1.595 1.411 0.097; O 1.679 -1.503 0.075; O -0.461 -1.024 -1.733; O 1.005 1.396 -1.306; O -1.381 -1.413 0.979; H 2.488 -0.465 1.642; H -2.504 1.147 0.381; H -1.700 1.895 -0.751; H 2.001 -1.721 -0.831; H 1.278 -2.340 0.402; H -1.197 -0.641 -2.262; H -0.641 -1.993 -1.667; H 1.406 1.002 -2.122; H 1.700 1.948 -0.868; H -0.939 -2.295 1.062; H -1.663 -1.161 1.872; O -0.324 -0.865 -4.951; H 0.443 -0.377 -4.564; H -0.282 -0.697 -5.905; O 2.527 -2.141 -2.496; H 3.403 -2.543 -2.600; H 1.910 -2.686 -3.045; O -3.532 -1.358 -0.974; H -2.748 -1.437 -0.389; H -3.213 -0.863 -1.756; O 2.867 2.939 -0.036; H 2.601 3.094 0.885; H 3.723 2.488 0.034; O 0.087 -3.659 0.736; H -0.219 -3.882 -0.180; H 0.128 -4.487 1.236; O 1.854 0.243 -3.609; H 2.246 -0.600 -3.265; H 2.558 0.680 -4.112; O -4.141 0.681 0.804; H -4.799 1.330 0.513; H -4.172 -0.040 0.135; O -2.408 0.088 -3.291; H -2.111 1.006 -3.102; H -1.841 -0.209 -4.036; O -3.547 -3.888 -2.083; H -3.998 -4.521 -1.504; H -3.666 -3.008 -1.651; O -1.280 2.477 -2.419; H -0.354 2.276 -2.150; H -1.297 3.407 -2.688; O 0.605 -3.327 -4.073; H 0.825 -3.932 -4.797; H 0.230 -2.515 -4.496; O -0.827 -3.745 -1.778; H -0.370 -3.785 -2.649; H -1.789 -3.901 -1.941"}], "run_times": ["a search by a learned potential (OrbMol-v2, with a cheap continuum), with single points by B3LYP-D4 in C-PCM water in PySCF, 4 runs (3 to 25 atoms): 18 to 430 s each on 8 vCPUs (AMD EPYC).", "relaxation of the likeliest forms by B3LYP-D4 in C-PCM water, in PySCF, 2 runs (19 to 25 atoms): 412 to 1,013 s each on 8 vCPUs (AMD EPYC).", "a search by a learned potential (OrbMol-v2, with a cheap continuum), with single points and forces by B3LYP-D4 in C-PCM water in PySCF, 3 runs (19 to 25 atoms): 164 to 627 s each on 8 vCPUs (AMD EPYC).", "relaxation of the likeliest forms by B3LYP-D4 in C-PCM water, in PySCF, 2 runs (3 to 9 atoms): 17 to 26 s each on 4 vCPUs (AMD EPYC).", "vibrations by B3LYP-D4 in C-PCM water, in PySCF, 2 runs (3 to 9 atoms): 5 to 80 s each on 4 vCPUs (AMD EPYC, Intel Xeon).", "def2-TZVPD single points in PySCF, in four functionals in SMD water, and in ωB97M-V also in C-PCM and a vacuum, 9 runs (3 to 25 atoms): 11 to 889 s each on 4 vCPUs (AMD EPYC, Intel Xeon).", "vibrations by B3LYP-D4 in C-PCM water, in PySCF, 4 runs (16 to 25 atoms): 155 to 693 s each on 16 vCPUs (AMD EPYC, Intel Xeon).", "a search of outer waters by a learned potential (OrbMol-v2, with a cheap continuum), 7 runs (45 to 61 atoms): 701 to 1,150 s each on 32 vCPUs (AMD EPYC, Intel Xeon).", "relaxation with outer waters by B3LYP-D4 in C-PCM water, in PySCF, 7 runs (45 to 61 atoms): 387 to 756 s each on 16 vCPUs (AMD EPYC, Intel Xeon).", "vibrations with outer waters by B3LYP-D4 in C-PCM water, in PySCF, 12 runs (45 to 61 atoms): 1,292 to 2,933 s each on 32 vCPUs (AMD EPYC, Intel Xeon).", "def2-TZVPD single points in PySCF, in three functionals in SMD water, 6 runs (45 to 55 atoms): 629 to 1,275 s each on 16 vCPUs (AMD EPYC, Intel Xeon).", "def2-TZVPD single points in PySCF, in three functionals in SMD water (61 atoms): 980 s on 32 vCPUs (Intel Xeon)."]}